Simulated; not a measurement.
{"material": "amorphous SiO₂/largely crystalline HfO₂ with an oxide layer of 50% Dy and 50% Y", "family": "dipole layers between amorphous silica and largely crystalline hafnia", "design": {"dopant": "Dy", "codopant": "Y", "share": 50}, "added_cations_1e14_per_cm2": {"Dy": 3.63, "Y": 3.63}, "method": "Learned potentials made this structure. NEP89 quenched the two films, and PET-MAD relaxed them, and then, with every mass set to 25 u, melted the middle of the stack at 5000 K, held it at 3200 K for 4.5 ps, cooled it to 1400 K in 9 ps and then to 100 K, and relaxed it. r²SCAN in our DFT code at 500 eV (PAW, Γ point, dipole correction) then relaxed it for up to 12 steps, towards 0.12 eV/Å. Atoms tagged 0 stayed where the potentials put them, and those tagged 2 moved as one body. The undoped stacks' and crystalline oxides' values were calculated beforehand in our DFT code, with the same PAW files. A threshold shift is the vacuum step of a blank, which is the same stack with a layer of HfO₂, less this stack's. The learned potential is poor for open 4f shells, so it melted Y in place of Dy, and only the DFT relaxation tells the two apart. There Dy is trivalent, with its 4f electrons held in the core, so their levels are left out of the gap.", "check_against_measurements": "This method missed its check: for six elements, differences between mean shifts were 0.32 V off, where 0.25 was allowed and predicting no change gives 0.44. That supports a large change's direction, and not its size. The other quantities are unchecked. Measured with Dy alone, in other stacks: about −0.25 V from a 1 nm cap, of which an unknown share reached the interface (Van Elshocht et al., Journal of Vacuum Science and Technology B 27, 209, 2009). Measured with Y alone, in other stacks: −0.14 V for 0.1 nm of its oxide, and −0.22 V for 0.7 nm (Zheng et al., IEEE Transactions on Electron Devices, 2022).", "limits": "There is no silicon channel, gate metal or fixed charge, and the layer was put at the interface by hand. The potentials have no explicit long-range electrostatics. PET-MAD's energies favour large dipoles more than r²SCAN's do, so it probably exaggerates differences between layers. The slab's free faces can set its gap. The melt's height is fixed by an assumed volume for each oxide, which the added thickness mostly repeats.", "note": "This is one small glass. Its step scatters from glass to glass by 0.6 to 1.2 V, depending on the layer, so only the mean of many is a prediction. A state's shares are as our DFT code divides it among the atoms, and another division would give other shares.", "caution": "Some of these results are doubtful; see the notes after them.", "zero_of_the_shifts": "The blank only adds HfO₂ to HfO₂, which should shift nothing, yet its vacuum step lies 0.26 ± 0.05 V from that of the stack with no layer, for an unknown cause. So the zero of these shifts is unsure by about that much, and those from the blank were mostly more negative than the measured ones.", "threshold_shift_of_all_cells_V": {"mean": -0.301, "standard_error": 0.07, "cells": 128, "mean_from_the_stack_with_no_layer": -0.036}, "r2SCAN": {"vacuum_step_hafnia_less_silica_eV": -2.018, "slab_gap_eV": 3.137, "highest_filled_state_shares": {"O": 0.94, "Si": 0.01, "Hf": 0.01, "Y": 0.0, "Dy": 0.05}, "lowest_empty_state_shares": {"O": 0.43, "Si": 0.0, "Hf": 0.55, "Y": 0.02, "Dy": 0.0}, "threshold_shift_V": 0.373, "largest_force_left_eV_per_angstrom": 0.084, "dopants": {"Dy": {"effective_coordination_number": 5.24, "oxygen_bond_angstrom": 2.254, "share_of_its_oxygens_on_Si": 0.55, "share_of_its_oxygens_on_Hf": 0.45}, "Y": {"effective_coordination_number": 4.83, "oxygen_bond_angstrom": 2.255, "share_of_its_oxygens_on_Si": 0.44, "share_of_its_oxygens_on_Hf": 0.56}}, "Si_O_Si_bridges": 40, "oxygens_on_one_Si": 16, "O_O_bonds": 0}, "structure_from_the_learned_potentials": {"cell_angstrom": [10.5, 10.5, 29.0], "elements": "O Si Si O O Si Si O O Si O O Si O O O O O Si O O O O O O O O O Si O O Si O O O Si Si O O O Si O O O Si O O Si O O Si Si Si O Si O O O O Si O O Si Si Si O Si Si O O O O O O Hf O Hf Hf O O O O Hf Hf O Hf O O O O O O Hf Hf O O Hf Hf O O Hf O O Hf Hf O O O O Hf Hf O O Hf O O Hf O O O O O Hf O O Hf O Hf O Hf O O O O Hf O O O Hf O O O O Hf O Y O O Y O Dy Dy O Dy Y O O O Y Dy O O O O", "tags": "01110100000101101000111101010101000000001111011110100011100101011101100111221122212122111222121122112212222111121121112212121211122222121122112111111111111111111111", "positions_angstrom": [[0.079, 10.281, 7.608], [9.872, 2.797, 10.17], [6.853, 6.402, 10.346], [0.8, 3.431, 9.684], [1.404, 2.57, 7.404], [7.026, 3.483, 9.068], [5.028, 10.358, 6.972], [2.867, 2.865, 5.294], [10.083, 4.404, 7.628], [9.795, 4.608, 6.016], [2.537, 8.238, 8.376], [8.596, 3.378, 9.392], [1.362, 2.436, 5.782], [2.905, 8.783, 15.838], [6.177, 10.308, 10.911], [9.0, 10.304, 5.449], [8.411, 6.469, 10.674], [5.268, 10.115, 8.551], [1.043, 3.939, 8.204], [8.203, 4.44, 5.665], [8.145, 9.634, 9.435], [6.019, 6.332, 11.775], [3.81, 3.068, 14.336], [0.17, 9.148, 9.834], [4.459, 1.349, 6.669], [0.842, 6.52, 13.841], [0.972, 0.906, 5.392], [6.297, 7.828, 9.646], [0.024, 10.211, 5.97], [1.987, 4.997, 11.798], [4.045, 9.175, 6.439], [6.458, 1.351, 11.412], [6.815, 3.069, 7.448], [0.403, 8.743, 5.449], [2.076, 5.134, 7.809], [9.358, 0.05, 8.66], [3.682, 5.298, 8.031], [0.218, 3.483, 5.256], [10.279, 6.094, 5.566], [7.656, 1.917, 5.329], [4.718, 7.067, 12.545], [9.586, 8.142, 12.945], [6.28, 3.413, 15.899], [5.305, 1.762, 12.503], [0.621, 7.326, 6.189], [3.676, 5.434, 9.655], [7.917, 1.271, 12.142], [6.438, 9.452, 9.559], [5.06, 8.457, 13.211], [2.228, 7.192, 5.979], [0.338, 8.036, 14.006], [4.264, 2.882, 6.14], [7.805, 0.562, 6.194], [8.265, 0.832, 7.739], [1.428, 0.317, 13.643], [6.348, 2.392, 10.117], [6.546, 5.036, 9.408], [6.435, 10.212, 6.19], [4.238, 3.925, 7.397], [2.618, 6.051, 10.762], [4.31, 6.599, 7.277], [1.265, 6.784, 10.146], [3.308, 7.849, 6.987], [4.184, 1.596, 13.668], [1.029, 7.999, 9.052], [9.825, 1.142, 9.868], [7.058, 3.302, 5.877], [10.097, 7.758, 17.047], [3.473, 7.201, 11.508], [5.545, 3.432, 5.26], [0.199, 7.421, 7.774], [9.881, 3.427, 11.633], [10.469, 1.012, 17.457], [2.856, 0.87, 13.075], [4.22, 3.647, 22.219], [0.338, 3.65, 23.693], [5.114, 8.924, 19.377], [6.833, 6.91, 17.238], [5.635, 5.402, 21.736], [3.106, 5.397, 21.931], [2.78, 0.146, 23.741], [3.141, 9.337, 18.741], [6.884, 1.896, 23.319], [10.409, 5.262, 19.099], [8.357, 5.397, 21.931], [6.884, 8.895, 23.319], [0.409, 3.577, 18.0], [0.827, 3.453, 14.508], [8.334, 5.151, 18.57], [8.029, 7.145, 23.743], [5.589, 3.65, 23.691], [5.633, 1.9, 21.733], [0.682, 2.499, 16.282], [1.635, 8.894, 23.32], [10.424, 8.375, 15.578], [6.929, 10.119, 19.481], [1.634, 5.396, 23.321], [4.221, 7.147, 22.22], [0.346, 8.685, 18.197], [5.664, 5.608, 18.418], [1.634, 1.896, 23.319], [0.339, 0.15, 23.692], [4.738, 0.884, 15.047], [9.472, 3.647, 22.219], [9.471, 7.148, 22.219], [0.338, 7.151, 23.695], [0.384, 1.901, 21.735], [9.731, 3.641, 20.19], [10.412, 6.229, 17.275], [8.547, 8.854, 19.439], [6.995, 5.427, 20.007], [3.107, 8.896, 21.931], [9.165, 2.748, 15.803], [7.938, 3.65, 17.014], [8.03, 0.146, 23.742], [8.111, 2.143, 18.485], [4.442, 2.682, 16.331], [2.736, 1.766, 17.224], [2.779, 7.144, 23.743], [3.106, 1.898, 21.93], [6.935, 7.538, 19.602], [8.356, 8.897, 21.931], [3.664, 5.26, 18.829], [2.78, 3.646, 23.744], [9.623, 7.147, 20.1], [9.47, 0.148, 22.218], [4.551, 0.38, 20.128], [3.284, 1.71, 19.238], [5.596, 8.592, 17.507], [4.22, 0.148, 22.218], [5.588, 0.151, 23.692], [0.385, 5.401, 21.736], [8.356, 1.898, 21.929], [5.588, 7.15, 23.694], [10.19, 1.801, 19.276], [0.385, 8.9, 21.735], [1.829, 6.032, 19.188], [1.54, 1.043, 19.579], [6.885, 5.396, 23.32], [5.635, 8.9, 21.736], [4.076, 7.19, 20.065], [3.653, 3.608, 19.946], [8.03, 3.646, 23.743], [6.513, 1.654, 19.627], [4.382, 5.867, 13.628], [2.382, 4.9, 13.895], [8.38, 4.716, 13.378], [1.377, 9.192, 13.506], [9.824, 5.754, 12.1], [7.816, 5.474, 16.155], [9.449, 9.901, 11.591], [9.296, 2.674, 13.527], [3.565, 4.392, 17.044], [4.838, 8.997, 15.296], [1.782, 8.166, 19.879], [0.112, 0.819, 12.818], [9.445, 0.062, 20.111], [8.52, 8.162, 17.455], [6.53, 5.28, 14.353], [1.786, 10.039, 17.027], [6.051, 7.104, 15.472], [6.604, 3.573, 20.147], [1.257, 0.786, 15.179], [5.206, 1.959, 18.139]]}, "structure_after_r2SCAN": {"cell_angstrom": [10.5, 10.5, 29.0], "elements": "O Si Si O O Si Si O O Si O O Si O O O O O Si O O O O O O O O O Si O O Si O O O Si Si O O O Si O O O Si O O Si O O Si Si Si O Si O O O O Si O O Si Si Si O Si Si O O O O O O Hf O Hf Hf O O O O Hf Hf O Hf O O O O O O Hf Hf O O Hf Hf O O Hf O O Hf Hf O O O O Hf Hf O O Hf O O Hf O O O O O Hf O O Hf O Hf O Hf O O O O Hf O O O Hf O O O O Hf O Y O O Y O Dy Dy O Dy Y O O O Y Dy O O O O", "tags": "01110100000101101000111101010101000000001111011110100011100101011101100111221122212122111222121122112212222111121121112212121211122222121122112111111111111111111111", "positions_angstrom": [[0.079, 10.281, 7.608], [9.9, 2.748, 10.155], [6.873, 6.362, 10.3], [0.811, 3.412, 9.674], [1.404, 2.57, 7.404], [7.054, 3.454, 9.052], [5.028, 10.358, 6.972], [2.867, 2.865, 5.294], [10.083, 4.404, 7.628], [9.795, 4.608, 6.016], [2.537, 8.238, 8.376], [8.622, 3.354, 9.4], [1.362, 2.436, 5.782], [2.988, 8.513, 15.727], [6.22, 10.241, 10.89], [9.0, 10.304, 5.449], [8.426, 6.467, 10.644], [5.268, 10.115, 8.551], [1.043, 3.939, 8.204], [8.203, 4.44, 5.665], [8.154, 9.588, 9.388], [6.021, 6.23, 11.706], [3.794, 2.887, 14.247], [0.183, 9.101, 9.853], [4.459, 1.349, 6.669], [0.824, 6.362, 13.731], [0.972, 0.906, 5.392], [6.303, 7.788, 9.61], [0.024, 10.211, 5.97], [2.02, 4.904, 11.741], [4.045, 9.175, 6.439], [6.484, 1.293, 11.36], [6.815, 3.069, 7.448], [0.403, 8.743, 5.449], [2.076, 5.134, 7.809], [9.358, 0.05, 8.66], [3.682, 5.298, 8.031], [0.218, 3.483, 5.256], [10.279, 6.094, 5.566], [7.656, 1.917, 5.329], [4.738, 6.956, 12.494], [9.574, 8.04, 12.919], [6.309, 3.139, 15.754], [5.305, 1.696, 12.414], [0.621, 7.326, 6.189], [3.701, 5.411, 9.647], [7.928, 1.205, 12.11], [6.445, 9.408, 9.522], [5.133, 8.34, 13.14], [2.228, 7.192, 5.979], [0.369, 7.89, 13.908], [4.264, 2.882, 6.14], [7.805, 0.562, 6.194], [8.265, 0.832, 7.739], [1.454, 0.149, 13.506], [6.384, 2.342, 10.084], [6.578, 5.002, 9.37], [6.435, 10.212, 6.19], [4.238, 3.925, 7.397], [2.626, 6.002, 10.744], [4.31, 6.599, 7.277], [1.278, 6.729, 10.123], [3.308, 7.849, 6.987], [4.171, 1.438, 13.54], [1.041, 7.968, 9.055], [9.831, 1.106, 9.87], [7.058, 3.302, 5.877], [10.171, 7.508, 16.933], [3.468, 7.151, 11.502], [5.545, 3.432, 5.26], [0.199, 7.421, 7.774], [9.942, 3.336, 11.63], [10.525, 0.77, 17.304], [2.862, 0.721, 12.902], [4.306, 3.352, 22.071], [0.424, 3.355, 23.545], [5.191, 8.649, 19.241], [6.895, 6.667, 17.107], [5.721, 5.107, 21.588], [3.192, 5.102, 21.783], [2.866, -0.149, 23.593], [3.224, 9.075, 18.588], [6.97, 1.601, 23.171], [10.501, 4.978, 18.956], [8.443, 5.102, 21.783], [6.97, 8.6, 23.171], [0.597, 3.306, 17.923], [0.858, 3.287, 14.43], [8.421, 4.851, 18.44], [8.115, 6.85, 23.595], [5.675, 3.355, 23.543], [5.719, 1.605, 21.586], [0.759, 2.278, 16.167], [1.721, 8.6, 23.173], [10.526, 8.204, 15.505], [7.01, 9.836, 19.361], [1.72, 5.101, 23.174], [4.307, 6.852, 22.072], [0.42, 8.424, 18.083], [5.733, 5.326, 18.282], [1.72, 1.601, 23.171], [0.425, -0.145, 23.544], [4.728, 0.681, 14.894], [9.558, 3.352, 22.071], [9.557, 6.854, 22.071], [0.424, 6.856, 23.547], [0.47, 1.606, 21.588], [9.804, 3.358, 20.05], [10.474, 5.972, 17.136], [8.619, 8.571, 19.322], [7.08, 5.139, 19.862], [3.193, 8.601, 21.783], [9.23, 2.555, 15.732], [7.939, 3.381, 16.904], [8.116, -0.149, 23.594], [8.179, 1.851, 18.353], [4.475, 2.429, 16.205], [2.792, 1.501, 17.107], [2.865, 6.849, 23.596], [3.192, 1.604, 21.782], [7.002, 7.251, 19.446], [8.442, 8.602, 21.783], [3.724, 4.99, 18.7], [2.866, 3.351, 23.597], [9.684, 6.849, 19.96], [9.556, -0.147, 22.07], [4.621, 0.096, 19.99], [3.335, 1.416, 19.103], [5.684, 8.362, 17.382], [4.306, -0.147, 22.07], [5.674, -0.144, 23.544], [0.472, 5.106, 21.589], [8.443, 1.603, 21.781], [5.674, 6.855, 23.546], [10.259, 1.521, 19.129], [0.471, 8.605, 21.587], [1.902, 5.782, 19.048], [1.605, 0.703, 19.422], [6.971, 5.101, 23.173], [5.721, 8.605, 21.588], [4.151, 6.911, 19.92], [3.709, 3.324, 19.794], [8.116, 3.351, 23.596], [6.577, 1.365, 19.472], [4.388, 5.743, 13.558], [2.393, 4.75, 13.823], [8.363, 4.549, 13.287], [1.421, 9.023, 13.387], [9.804, 5.631, 12.044], [7.817, 5.202, 16.046], [9.387, 9.762, 11.548], [9.304, 2.527, 13.467], [3.61, 4.146, 16.918], [4.921, 8.822, 15.213], [1.874, 7.913, 19.733], [0.109, 0.653, 12.741], [9.522, -0.219, 19.968], [8.594, 7.893, 17.33], [6.514, 5.055, 14.244], [1.84, 9.786, 16.882], [6.132, 6.91, 15.342], [6.664, 3.288, 19.986], [1.35, 0.591, 15.055], [5.265, 1.676, 17.996]]}, "notes_on_the_results": {"known_limit": "Where our DFT code holds a lanthanide's 4f shell in the core, it uses pslibrary's PAW files with an added f projector. That projector was set by agreement with VASP, so a repeat in VASP isn't wholly independent. "}, "run_times": ["melt and quench of 2 cells with the learned potential PET-MAD, 64 runs (164 atoms): 2,441 to 5,552 s each on 4 vCPUs (AMD EPYC, Intel Xeon).", "r²SCAN relaxation in our DFT code, 128 runs (164 atoms): 108 to 2,228 s each on 16 vCPUs (AMD EPYC, Intel Xeon).", "HSE06 single point in our DFT code, 4 runs (164 atoms): 458 to 1,429 s each on 16 vCPUs (AMD EPYC, Intel Xeon)."]}